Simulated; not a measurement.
{"formula": "FeOF", "space_group": "Pmc2_1", "property": "effective masses", "method": {"name": "r²SCAN+U without spin–orbit coupling or phonons, as the bare bands' conductivity masses, averaged over each edge's carriers at 300 K", "program": "The DFT code and BoltzTraP2 26.3.1"}, "notes": ["A carrier's mass is the harmonic mean over directions.", "The distance to the next band is the least at one k-point, among the states within 0.1 eV of the edge.", "A density-of-states mass is that of one band with both spins which would hold as many carriers.", "The moments are held in their order, which a real crystal may have lost at 300 K. Another order, even of nearly the same energy, can halve or double a heavy mass.", "Values are capped at 50 mₑ. A heavier mass is only rough, and the interpolation's noise can make it far too light.", "These masses can depend strongly on the U, and with the same U two codes differed by a quarter in one of our tests. Real carriers in such a crystal may hop as small polarons, which are left out.", "Coordinates of k are in the reciprocal axes of the conventional cell.", "The remaining notes are on the crystal's structure and ground state.", "In our tests on oxides, the gap in r²SCAN with a U missed measured ones by 0.5 eV on average, and was about as often too wide as too narrow.", "r²SCAN+U can choose the wrong magnetic order, or give one to a crystal that really has none."], "caution": "Some of these results are doubtful; see the notes after them.", "values": {"electron_mass_mₑ": 23, "electron_masses_by_direction_mₑ": {"along a": 13, "along c": 22, "along b": "over 50"}, "electron_density_of_states_mass_mₑ": 19, "effective_density_of_conduction_states_at_300_K_per_cm3": 2e+21, "conduction_bottom_at": "zone-boundary point k = (0, 0.5, 0)", "distance_to_the_next_conduction_band_of_its_spin_eV": 0.0, "distance_to_the_conduction_bottom_of_the_other_spin_eV": 0.01, "hole_mass_mₑ": 2.4, "hole_masses_by_direction_mₑ": {"along a": 1.9, "along b": 2.5, "along c": 3.0}, "hole_density_of_states_mass_mₑ": 2.3, "effective_density_of_valence_states_at_300_K_per_cm3": 9e+19, "valence_top_at": "near k = (0.18, 0.5, 0.01)", "distance_to_the_next_valence_band_of_its_spin_eV": 0.0, "distance_to_the_valence_top_of_the_other_spin_eV": 0.09}, "structure": {"cell": {"a": 3.041, "b": 6.584, "c": 6.584}, "sites": [["Fe", "2a", 0, 0.2271, 0], ["Fe", "2b", 0.5, 0.2363, 0.4586], ["O", "2a", 0, 0.2605, 0.2834], ["O", "2b", 0.5, 0.0492, 0.9812], ["F", "2a", 0, 0.2625, 0.6806], ["F", "2b", 0.5, 0.4458, 0.9796]], "relaxed_in": "r²SCAN+U (U = 2.5 eV on Fe)", "starting_structure": "a calculated one from the Materials Project"}, "ground_state": {"method": "r²SCAN+U", "program": "dft", "energy_above_hull_meV_per_atom": 4, "magnetic_order": "ferrimagnetic"}, "notes_on_the_results": {"notes": ["Electrons, whose edge lies at the zone-boundary point k = (0, 0.5, 0): 13.2 mₑ along a, 22.5 along c and 79 along b, with a harmonic mean of 22.6. Their density-of-states mass, that of one band with both spins which would hold as many carriers as all their valleys do, is 18.5 mₑ. At the edge's own wavevector, the next band of its spin lies 0.12 eV higher. Among the states within 0.1 eV of the edge, that vertical distance falls to zero. The other spin's edge lies about 0.01 eV higher.", "The remaining notes are on the crystal's structure and ground state.", "Its opposed Fe moments are equal, as in an antiferromagnet, and it counts as ferrimagnetic only because no symmetry relates their sites."], "on_the_method": {"known_error": "We have no test on magnets or on bands as narrow as its electrons', whose masses depend strongly on the functional and the U, and whose real carriers often hop as small polarons."}}, "run_times": {"this_property": ["r²SCAN+U single point with band energies, 5 runs (12 atoms, 300 k-points, spin-polarised): from 18 s (bands at 81 k-points) to 43 s (bands at 320 k-points) on 16 vCPUs (AMD EPYC), summing to 2.7 min.", "r²SCAN+U single point with band energies (12 atoms, 300 k-points, bands at 1 k-point, spin-polarised): 29 s on 4 vCPUs (AMD EPYC).", "BoltzTraP2, band interpolation and Boltzmann transport (12 atoms, 20 bands, 581 irreducible k-points): 15 s on 4 vCPUs (AMD EPYC).", "Together these used 46 vCPU-minutes."]}}